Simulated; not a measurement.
{"formula": "C34H20F4O2", "space_group": "P-1", "property": "relaxed structure and formation energy", "method": {"name": "r²SCAN+rVV10", "program": "dft", "known_error": "On molecular and organic crystals with hydrogen in our tests, none with a Hubbard U, it put 14 formation energies 0.1 eV per atom below their measured enthalpies, and made volumes 5% too small, on average. Its competing phases and elements may have used any of our builds. Put on one zero, their energies agreed within 0.13 meV per atom in nine of ten, but about one magnetic run in fifty ended in another state."}, "notes": ["The hull is built from a list of measured and predicted phases of these elements, in the same method. Most of those were relaxed by a learned potential and then loosely by DFT, which in a few left the potential's cell as it was.", "The formation energy leaves out zero-point energy, which matters with so much hydrogen.", "The cohesive energy is relative to free atoms, and not to free molecules.", "An organic compound can lie far above the hull and still keep, since its bonds change only over high barriers.", "The groups are judged by their atoms' distances, and leave out bonds to metals.", "A label such as C1 counts that element's sites, in the structure's order.", "The formation energy is relative to graphite, H₂ molecules, O₂ molecules and F₂ molecules.", "Our list of phases has no other structure of this formula, so none was compared."], "caution": "Some of these results are doubtful; see the notes after them.", "structure": {"cell": {"a": 6.023, "b": 9.164, "c": 11.481, "alpha": 65.84, "beta": 87.04, "gamma": 88.38}, "sites": [["C", "2i", 0.0204, 0.2217, 0.4009], ["C", "2i", 0.0277, 0.1363, 0.2262], ["C", "2i", 0.0413, 0.6028, 0.1497], ["C", "2i", 0.0735, 0.6801, 0.2306], ["C", "2i", 0.0808, 0.3432, 0.6614], ["C", "2i", 0.129, 0.2084, 0.2944], ["C", "2i", 0.128, 0.2941, 0.4747], ["C", "2i", 0.1854, 0.9222, 0.7349], ["C", "2i", 0.1968, 0.8365, 0.5649], ["C", "2i", 0.1973, 0.6126, 0.054], ["C", "2i", 0.2661, 0.7719, 0.21], ["C", "2i", 0.2703, 0.429, 0.6307], ["C", "2i", 0.3008, 0.9083, 0.6329], ["C", "2i", 0.3182, 0.3794, 0.441], ["C", "2i", 0.3863, 0.7023, 0.0385], ["C", "2i", 0.4038, 0.4537, 0.5174], ["C", "2i", 0.4232, 0.7838, 0.1136], ["H", "2i", 0.1042, 0.4703, 0.8362], ["H", "2i", 0.1118, 0.1247, 0.1448], ["H", "2i", 0.1768, 0.5498, 0.9935], ["H", "2i", 0.2849, 0.8244, 0.4847], ["H", "2i", 0.2958, 0.2535, 0.2642], ["H", "2i", 0.2959, 0.832, 0.2714], ["H", "2i", 0.3174, 0.4823, 0.6938], ["H", "2i", 0.3995, 0.3958, 0.3504], ["H", "2i", 0.4681, 0.9542, 0.6071], ["H", "2i", 0.4268, 0.1473, 0.9016], ["O", "2i", 0.0091, 0.2714, 0.586], ["F", "2i", 0.2836, 0.9966, 0.7985], ["F", "2i", 0.4596, 0.2906, 0.0537]], "relaxed_in": "r²SCAN+rVV10", "before_relaxation": {"source": "a measured one from the Crystallography Open Database", "space_group": "P-1", "cell": {"a": 6.081, "b": 9.267, "c": 11.625, "alpha": 67.83, "beta": 86.28, "gamma": 88.6}, "sites": [["C", "2i", 0.0256, 0.2203, 0.4008], ["C", "2i", 0.0327, 0.1333, 0.2276], ["C", "2i", 0.0418, 0.6034, 0.1509], ["C", "2i", 0.0748, 0.6761, 0.2343], ["C", "2i", 0.0826, 0.3481, 0.6579], ["C", "2i", 0.1333, 0.2064, 0.2946], ["C", "2i", 0.1328, 0.2957, 0.4724], ["C", "2i", 0.1762, 0.9247, 0.7339], ["C", "2i", 0.1886, 0.8383, 0.5655], ["C", "2i", 0.1948, 0.6164, 0.0544], ["C", "2i", 0.2644, 0.7649, 0.2155], ["C", "2i", 0.2687, 0.4316, 0.6288], ["C", "2i", 0.2908, 0.9115, 0.6325], ["C", "2i", 0.3187, 0.3799, 0.4404], ["C", "2i", 0.3792, 0.7038, 0.041], ["C", "2i", 0.4054, 0.4553, 0.5162], ["C", "2i", 0.4193, 0.7802, 0.1182], ["H", "2i", 0.0882, 0.456, 0.8391], ["H", "2i", 0.107, 0.1235, 0.1565], ["H", "2i", 0.1723, 0.5659, 0.9986], ["H", "2i", 0.266, 0.8279, 0.4954], ["H", "2i", 0.2774, 0.2479, 0.2684], ["H", "2i", 0.2888, 0.8164, 0.2704], ["H", "2i", 0.3134, 0.4772, 0.6843], ["H", "2i", 0.3973, 0.3903, 0.3644], ["H", "2i", 0.4363, 0.9515, 0.6087], ["H", "2i", 0.4517, 0.1586, 0.8944], ["O", "2i", 0.0097, 0.2746, 0.5832], ["F", "2i", 0.2742, 0.9986, 0.7984], ["F", "2i", 0.4659, 0.2858, 0.0534]]}}, "values": {"formation_energy_eV_per_atom": -0.15, "energy_above_hull_meV_per_atom": 255, "cohesive_energy_eV_per_atom": 5.45, "band_gap_eV": 1.16, "gap_is_direct": true, "least_direct_gap_eV": 1.16, "density_g_per_cm3": 1.54, "volume_Å3_per_atom": 9.62, "magnetic_order": "none", "covalent_groups_of_non_metals_per_formula_unit": {"C34H20F4O2": 1}, "dimensions_of_bonding": 0, "is_polar": false, "nearest_neighbours_Å": {"C–H": 1.08, "C–C": 1.35, "C–F": 1.35, "C–O": 1.37}, "neighbours": {"C1, C4 and C16": "3 C at 1.40 to 1.46 Å", "C2, C3, C6, C9, C10, C11, C12, C13, C14 and C17": "1 H at 1.08 Å and 2 C at 1.35 to 1.43 Å (C–C–C 118 to 122°)", "C5 and C7": "2 C at 1.35 to 1.46 Å and 1 O at 1.37 Å", "C8 and C15": "1 F at 1.35 Å and 2 C at 1.38 to 1.39 Å", "H1, H2, H3, H4, H5, H6, H7, H8, H9 and H10": "1 C at 1.08 Å", "O": "2 C at 1.37 Å (119° apart)", "F1 and F2": "1 C at 1.35 Å"}, "lowest_mixture_of_other_formulas": [{"formula": "C", "share_of_atoms": 0.517}, {"formula": "CH4", "space_group": "I-43m", "share_of_atoms": 0.25, "formation_energy_eV_per_atom": -0.258, "structure_is_from": "the Materials Project"}, {"formula": "(H3O)(HF)F", "space_group": "P2_1/c", "share_of_atoms": 0.233, "formation_energy_eV_per_atom": -1.46, "structure_is_from": "the Materials Project"}], "energy_above_that_mixture_meV_per_atom": 255}, "measured": ["Measured at 93 K: a = 6.081 Å, b = 9.267 Å, c = 11.625 Å, α = 67.83°, β = 86.28° and γ = 88.60° (Bolag et al., Chemistry of Materials, 2009; COD 4001062). The relaxed volume is 4.6% smaller. In the measured cell, the relaxed fractional coordinates put every atom but H within 0.08 Å of its measured place, and every H within 0.20 Å. A measured place of H is often rough, above all where it was found with X-rays, which hardly see H and put it too near the atom that it is bonded to.", "Measured: volume 10.09 Å³/atom (93 K, diffraction)."], "notes_on_the_results": {"notes": ["DFT reaches this structure both by itself and after a learned potential has taken the relaxation's first steps. No distortion of lower symmetry was looked for, except any that an order of spins or orbitals brings, so the crystal may be unstable against one.", "The strongest bonds, judged by their lengths, form separate C₃₄H₂₀O₂F₄ groups, and the shortest contact between those is H–H at 2.27 Å. Between atoms other than H it is F–F at 2.93 Å.", "No moments survive from a start with parallel spins.", "The band gap is direct, at the zone-boundary point k = (0, 0.5, 0.5). The valence bands are as high at the zone-boundary point k = (0, 0, 0.5), to within 0.01 eV. The conduction bands are as low at the zone-boundary point k = (0, 0.5, 0), to within 0.01 eV. Here k is in the reciprocal axes of the conventional cell.", "In our tests on crystals of molecules, so narrow a gap in r²SCAN+rVV10 was typically 25 to 40% narrower than HSE06's, which may itself be too narrow."]}, "run_times": {"relaxation_and_ground_state": ["The learned potential PET-MAD, first guess at the structure, which DFT may not use (60 atoms): 77 s on 4 vCPUs (AMD EPYC).", "r²SCAN+rVV10 single point, 2 runs (60 atoms, spin-polarised): 19 s (16 k-points) and 24 s (24 k-points) on 16 vCPUs (Intel Xeon).", "r²SCAN+rVV10 relaxation, 4 runs (60 atoms): from 18 s (24 k-points, 2 steps) to 69 s (16 k-points, 15 steps) on 16 vCPUs (Intel Xeon), summing to 2.5 min.", "r²SCAN+rVV10 single point with band energies, 2 runs (60 atoms, 24 k-points): 11 s (bands at 22 k-points) and 20 s (bands at 85 k-points) on 16 vCPUs.", "Together these used 66 vCPU-minutes."]}}